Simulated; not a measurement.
{"series": "GaN with 4 Mg on cation sites and 4 X on cation sites, in a cell of 48 formula units, as a film at -2% strain", "what_changes": "the element X", "about": "These values are gathered from the members' own records, and the series may have further members that aren't given here. A pair of members is compared in the methods that have both. The methods disagree on it if two put it in opposite orders, each by more than any stated margin, and it's otherwise too close to tell if one is within that margin. Signs are counted likewise. A percentage is null where the mean size is within the margin. Agreement between methods doesn't show that they're right.", "quantities": [{"quantity": "the wurtzite phase's gap, in eV", "methods_and_checks": ["DFT, from structures that the learned potential PET-MAD proposed. Each semilocal functional has its own relaxations, and any other method is a single point on those of r²SCAN+rVV10. A film is a bulk cell, strained from its own composition's stress-free wurtzite phase. The gap counts a defect's level. The nearest checks against measurements follow. The HSE06 gap, against AlScN, AlBN, AlYN and ZnMgO films: 12% off on 13 values (mark 10%); the changes are 39% off; 7 of 8 go the right way. This missed our marks."], "members": [{"member": "Ti", "r²SCAN+rVV10": 1.97, "r²SCAN": 1.99, "PBEsol": 1.68, "LDA": 1.64, "HSE06": 2.86}, {"member": "Zr", "r²SCAN+rVV10": 2.32, "r²SCAN": 2.33, "PBEsol": 1.85, "LDA": 2.03, "HSE06": 3.17}, {"member": "Hf", "r²SCAN+rVV10": 2.3, "r²SCAN": 2.31, "PBEsol": 1.82, "LDA": 2.03, "HSE06": 3.16}, {"member": "Si", "r²SCAN+rVV10": 2.31, "r²SCAN": 2.31, "PBEsol": 1.81, "LDA": 2.03, "HSE06": 3.22}], "agreement": {"margin": 0.03, "all methods": {"on_each_member's_sign": {"agree": 4, "disagree": 0}, "on_each_pair's_order": {"agree": 3, "disagree": 1, "too_close_to_tell": 2}}, "r²SCAN against r²SCAN+rVV10": {"on_each_member's_sign": {"agree": 4, "disagree": 0}, "on_each_pair's_order": {"agree": 3, "disagree": 0, "too_close_to_tell": 3}, "mean_difference": 0.01, "mean_absolute_difference_as_percent_of_the_mean_size": 0.4, "mean_absolute_difference_in_changes_between_members_as_percent_of_their_mean_size": 5.7}, "PBEsol against r²SCAN+rVV10": {"on_each_member's_sign": {"agree": 4, "disagree": 0}, "on_each_pair's_order": {"agree": 3, "disagree": 0, "too_close_to_tell": 3}, "mean_difference": -0.435, "mean_absolute_difference_as_percent_of_the_mean_size": 19.6, "mean_absolute_difference_in_changes_between_members_as_percent_of_their_mean_size": 60.4}, "LDA against r²SCAN+rVV10": {"on_each_member's_sign": {"agree": 4, "disagree": 0}, "on_each_pair's_order": {"agree": 3, "disagree": 0, "too_close_to_tell": 3}, "mean_difference": -0.293, "mean_absolute_difference_as_percent_of_the_mean_size": 13.1, "mean_absolute_difference_in_changes_between_members_as_percent_of_their_mean_size": 17.9}, "HSE06 against r²SCAN+rVV10": {"on_each_member's_sign": {"agree": 4, "disagree": 0}, "on_each_pair's_order": {"agree": 3, "disagree": 0, "too_close_to_tell": 3}, "mean_difference": 0.878, "mean_absolute_difference_as_percent_of_the_mean_size": 39.4, "mean_absolute_difference_in_changes_between_members_as_percent_of_their_mean_size": 19.8}}}, {"quantity": "the barrier to uniform reversal by the layered hexagonal structure, in meV per formula unit", "methods_and_checks": ["DFT, from structures that the learned potential PET-MAD proposed. Each semilocal functional has its own relaxations, and any other method is a single point on those of r²SCAN+rVV10. A film is a bulk cell, strained from its own composition's stress-free wurtzite phase. A barrier is its top over the starting state, so it leaves out the larger climb from any lower structure on the way. Barriers have no measured values. The nearest checks against measurements follow, for r²SCAN+rVV10. The steepest slope of a uniform reversal's energy against its polarisation, in stress-free cells, against alloy films' coercive fields: 4.0 times as large on 9 values (mark 50%). This missed our marks. In clamped AlScN it's 6 times. Films switch by nuclei and moving walls. That slope's relative changes, against those of coercive fields: the changes are 39% off; 12 of 14 go the right way. This met our marks."], "members": [{"member": "Ti", "r²SCAN+rVV10": 574.2, "r²SCAN": 563.0, "PBEsol": 545.7, "LDA": 573.0, "HSE06": 571.7}, {"member": "Zr", "r²SCAN+rVV10": 543.4, "r²SCAN": 530.5, "PBEsol": 516.4, "LDA": 543.6, "HSE06": 537.8}, {"member": "Hf", "r²SCAN+rVV10": 551.0, "r²SCAN": 538.4, "PBEsol": 523.8, "LDA": 551.4, "HSE06": 548.1}, {"member": "Si", "r²SCAN+rVV10": 652.7, "r²SCAN": 638.8, "PBEsol": 620.3, "LDA": 650.2, "HSE06": 651.0}], "agreement": {"margin": 2.0, "all methods": {"on_each_member's_sign": {"agree": 4, "disagree": 0}, "on_each_pair's_order": {"agree": 6, "disagree": 0}}, "r²SCAN against r²SCAN+rVV10": {"on_each_member's_sign": {"agree": 4, "disagree": 0}, "on_each_pair's_order": {"agree": 6, "disagree": 0}, "mean_difference": -12.7, "mean_absolute_difference_as_percent_of_the_mean_size": 2.2, "mean_absolute_difference_in_changes_between_members_as_percent_of_their_mean_size": 2.4}, "PBEsol against r²SCAN+rVV10": {"on_each_member's_sign": {"agree": 4, "disagree": 0}, "on_each_pair's_order": {"agree": 6, "disagree": 0}, "mean_difference": -28.8, "mean_absolute_difference_as_percent_of_the_mean_size": 5.0, "mean_absolute_difference_in_changes_between_members_as_percent_of_their_mean_size": 5.0}, "LDA against r²SCAN+rVV10": {"on_each_member's_sign": {"agree": 4, "disagree": 0}, "on_each_pair's_order": {"agree": 6, "disagree": 0}, "mean_difference": -0.775, "mean_absolute_difference_as_percent_of_the_mean_size": 0.2, "mean_absolute_difference_in_changes_between_members_as_percent_of_their_mean_size": 2.9}, "HSE06 against r²SCAN+rVV10": {"on_each_member's_sign": {"agree": 4, "disagree": 0}, "on_each_pair's_order": {"agree": 6, "disagree": 0}, "mean_difference": -3.18, "mean_absolute_difference_as_percent_of_the_mean_size": 0.5, "mean_absolute_difference_in_changes_between_members_as_percent_of_their_mean_size": 3.4}}}, {"quantity": "the barrier on the lowest free path found, in meV per formula unit", "methods_and_checks": ["DFT, from structures that the learned potential PET-MAD proposed. Each semilocal functional has its own relaxations, and any other method is a single point on those of r²SCAN+rVV10. A film is a bulk cell, strained from its own composition's stress-free wurtzite phase. A barrier is its top over the starting state, so it leaves out the larger climb from any lower structure on the way. On a free path the rows of atoms needn't reverse in step, so its barrier depends on the cell's size. The main method is r²SCAN+rVV10. The other methods have only the saddle that is highest in the main one. Barriers have no measured values. The nearest checks against measurements follow, for r²SCAN+rVV10. The steepest slope of a uniform reversal's energy against its polarisation, in stress-free cells, against alloy films' coercive fields: 4.0 times as large on 9 values (mark 50%). This missed our marks. In clamped AlScN it's 6 times. Films switch by nuclei and moving walls. That slope's relative changes, against those of coercive fields: the changes are 39% off; 12 of 14 go the right way. This met our marks."], "members": [{"member": "Ti", "r²SCAN+rVV10": 114.4, "r²SCAN": 107.9, "PBEsol": 106.6, "LDA": 113.9, "HSE06": 104.9}, {"member": "Zr", "r²SCAN+rVV10": 111.8, "r²SCAN": 104.9, "PBEsol": 104.9, "LDA": 112.2, "HSE06": 101.8}, {"member": "Hf", "r²SCAN+rVV10": 113.7, "r²SCAN": 107.0, "PBEsol": 105.8, "LDA": 113.5, "HSE06": 104.2}, {"member": "Si", "r²SCAN+rVV10": 114.5, "r²SCAN": 107.8, "PBEsol": 108.1, "LDA": 115.7, "HSE06": 104.9}], "agreement": {"margin": 2.0, "all methods": {"on_each_member's_sign": {"agree": 4, "disagree": 0}, "on_each_pair's_order": {"agree": 1, "disagree": 0, "too_close_to_tell": 5}}, "r²SCAN against r²SCAN+rVV10": {"on_each_member's_sign": {"agree": 4, "disagree": 0}, "on_each_pair's_order": {"agree": 2, "disagree": 0, "too_close_to_tell": 4}, "mean_difference": -6.7, "mean_absolute_difference_as_percent_of_the_mean_size": 5.9, "mean_absolute_difference_in_changes_between_members_as_percent_of_their_mean_size": null}, "PBEsol against r²SCAN+rVV10": {"on_each_member's_sign": {"agree": 4, "disagree": 0}, "on_each_pair's_order": {"agree": 1, "disagree": 0, "too_close_to_tell": 5}, "mean_difference": -7.25, "mean_absolute_difference_as_percent_of_the_mean_size": 6.4, "mean_absolute_difference_in_changes_between_members_as_percent_of_their_mean_size": null}, "LDA against r²SCAN+rVV10": {"on_each_member's_sign": {"agree": 4, "disagree": 0}, "on_each_pair's_order": {"agree": 1, "disagree": 0, "too_close_to_tell": 5}, "mean_difference": 0.225, "mean_absolute_difference_as_percent_of_the_mean_size": 0.5, "mean_absolute_difference_in_changes_between_members_as_percent_of_their_mean_size": null}, "HSE06 against r²SCAN+rVV10": {"on_each_member's_sign": {"agree": 4, "disagree": 0}, "on_each_pair's_order": {"agree": 2, "disagree": 0, "too_close_to_tell": 4}, "mean_difference": -9.65, "mean_absolute_difference_as_percent_of_the_mean_size": 8.5, "mean_absolute_difference_in_changes_between_members_as_percent_of_their_mean_size": null}}}, {"quantity": "the polarisation that reverses by the layered hexagonal structure, in μC/cm²", "methods_and_checks": ["DFT, from structures that the learned potential PET-MAD proposed. Each semilocal functional has its own relaxations, and any other method is a single point on those of r²SCAN+rVV10. A film is a bulk cell, strained from its own composition's stress-free wurtzite phase. The nearest checks against measurements follow, for r²SCAN+rVV10. The polarisation, against the remanent one of AlScN, AlBN, AlYN, AlGdN, GaScN and ZnMgO films: 7% off on 15 values (mark 10%); the changes are 37% off; 6 of 6 go the right way. This met our marks."], "members": [{"member": "Ti", "r²SCAN+rVV10": 139.5, "r²SCAN": 138.7, "PBEsol": 139.2, "LDA": 142.1}, {"member": "Zr", "r²SCAN+rVV10": 135.3, "r²SCAN": 134.5, "PBEsol": 135.0, "LDA": 137.8}, {"member": "Hf", "r²SCAN+rVV10": 135.8, "r²SCAN": 135.1, "PBEsol": 135.5, "LDA": 138.3}, {"member": "Si", "r²SCAN+rVV10": 143.4, "r²SCAN": 142.6, "PBEsol": 142.9, "LDA": 146.0}], "agreement": {"margin": 0.3, "all methods": {"on_each_member's_sign": {"agree": 4, "disagree": 0}, "on_each_pair's_order": {"agree": 6, "disagree": 0}}, "r²SCAN against r²SCAN+rVV10": {"on_each_member's_sign": {"agree": 4, "disagree": 0}, "on_each_pair's_order": {"agree": 6, "disagree": 0}, "mean_difference": -0.775, "mean_absolute_difference_as_percent_of_the_mean_size": 0.6, "mean_absolute_difference_in_changes_between_members_as_percent_of_their_mean_size": 1.1}, "PBEsol against r²SCAN+rVV10": {"on_each_member's_sign": {"agree": 4, "disagree": 0}, "on_each_pair's_order": {"agree": 6, "disagree": 0}, "mean_difference": -0.35, "mean_absolute_difference_as_percent_of_the_mean_size": 0.3, "mean_absolute_difference_in_changes_between_members_as_percent_of_their_mean_size": 2.1}, "LDA against r²SCAN+rVV10": {"on_each_member's_sign": {"agree": 4, "disagree": 0}, "on_each_pair's_order": {"agree": 6, "disagree": 0}, "mean_difference": 2.55, "mean_absolute_difference_as_percent_of_the_mean_size": 1.8, "mean_absolute_difference_in_changes_between_members_as_percent_of_their_mean_size": 1.4}}}]}